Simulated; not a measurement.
{"material": "I4/mcm V₅Si₃(110) on R-3m As(0001)", "family": "joints between two conductors", "design": {"substrate": "As", "film": "V5Si3", "fit": 1}, "method": "One abrupt interface between two stoichiometric slabs in vacuum, at 0 K, with the film strained to the substrate. Indices are on the axes of each space group's standard setting. Each crystal was relaxed beforehand in r²SCAN+rVV10 in VASP. The learned potential PET-MAD ranked its faces and endings, and with D3 chose the arrangement, and but for magnetic metals and some other magnets set the film's thinning and inner displacements and each slab's far face, which DFT holds as they are. r²SCAN+rVV10 in our DFT code (PAW, 480 eV, dipole correction) relaxed up to 6 Å on each side of the interface, and the same atoms of each slab alone, for up to three pairs of endings. The values are those of the pair with the highest work of separation less the cost of its two cuts, which is the potential's less what the bare slabs gain in DFT.", "check_against_measurements": {"summary": "The works were compared with published values for 30 pairs. The 6 pairs of solid elements, whose values rest on estimated surface energies, were 0.27 J/m² off (root mean square), but the 24 of a metal on a carbide, nitride or boride, mostly measured as liquid drops and then raised by 28% (the median by which the solid metals' calculated surface energies exceed their liquids' measured surface tensions), were 1.3 J/m² too high on average, and their differences hardly beat predicting none (1.15 against 1.26 J/m²). The work functions of 41 faces, nearly all of elements, were 0.31 eV off, and 0.11 eV too low on average. Works between other compounds, and the distance, are unchecked. About a fifth of the library was added after this comparison: most of its magnets, ordered alloys and semimetals, every crystal of over 24 atoms, and those with Pr, Nd or a noble gas.", "properties": {"work of separation": {"bar": "missed, with an error in a change of 1.18 J/m², against a bar of 0.45 and 1.44 for predicting no change", "least_change_taken_as_resolved": "1.45 J/m²"}, "contact potential": {"bar": "missed, with an error in a change of 0.41 eV, against a bar of 0.30 and 0.82 for predicting no change", "least_change_taken_as_resolved": "0.45 eV"}}}, "warnings": ["Nothing tests how far the two crystals would react in time, or whether this interface could be grown. Other faces, endings or oxygen contents can give very different values."], "caution": "Some of these results are doubtful; see the notes after them.", "substrate": {"formula": "As", "space_group": "R-3m", "lattice_lengths_A": [3.765, 3.765, 10.711], "face": "(0001)", "cells_in_the_ending": 1, "outer_planes_before_relaxing": "As, As at 1.3 Å", "bare_work_function_eV": 4.43}, "film": {"formula": "V5Si3", "space_group": "I4/mcm", "lattice_lengths_A": [9.34, 9.34, 4.69], "face": "(110)", "cells_in_the_ending": 1, "outer_planes_before_relaxing": "V₂Si, V₂ at 1.0 Å, V₂Si₂ at 2.3 Å", "on_the_relaxed_bare_face": "each element's outermost atom lies at a depth of 0.0 Å for Si and 0.1 Å for V", "note": "The lattice lengths are the unstrained crystal's, and the bare levels the strained film's.", "bare_work_function_eV": 4.17}, "fit": "4 cells of V₅Si₃(110) on 10 of As(0001), with [1-1-3] along [41-50], in 122.8 Å² and 208 atoms; the film is strained by +3.3% and −4.0% in the plane and +0.4% along its normal", "values": {"work_of_separation_J_per_m2": 2.6, "shortest_distance_across_A": 2.39, "contact_potential_eV": -0.27}, "standard_errors": {}, "definitions": {"work_of_separation_J_per_m2": "The energy to part the interface into two relaxed slabs, with the film still strained.", "shortest_distance_across_A": "The shortest distance between an atom of the substrate and one of the film.", "contact_potential_eV": "The film's work function less the substrate's, on the bare faces that join."}, "search": ["the learned potential PET-MAD, with D3's dispersion, relaxed 30 placings of 3 pairs of endings, and has a work of separation of 2.78 J/m² for this one", "As ends, before relaxing and in one cell of its face, in As, As at 1.3 Å", "V₅Si₃ ends, before relaxing and in one cell of its face, in V₂Si, V₂ at 1.0 Å, V₂Si₂ at 2.3 Å"], "other_endings": [], "bonding": "shortest distance across 2.39 Å (V–As, the film's atom first); contacts within 1.17 times their covalent radii and 0.7 Å of both atoms' shortest: V–As 32.6 per nm² at 2.39–2.99 Å, Si–As 2.4 per nm² at 2.49–2.66 Å", "structure": {"cell_A": [[-1.883, 9.783, 0.0], [-11.296, -6.522, 0.0], [0.0, 0.0, 40.32]], "symbols": "As As As As As As As As As As As As As As As As As As As As As As As As As As As As As As As As As As As As As As As As As As As As As As As As As As As As As As As As As As As As As As As As As As As As As As As As As As As As As As As As Si Si V V Si V V V V Si Si V V Si V V Si Si V V Si V V V V Si Si V V Si V V Si Si V V Si V V V V Si Si V V Si V V Si Si V V Si V V V V Si Si V V Si V V Si Si V V Si V V V V Si Si V V Si V V Si Si V V Si V V V V Si Si V V Si V V Si Si V V Si V V V V Si Si V V Si V V Si Si V V Si V V V V Si Si V V Si V V", "substrate_atoms": 80, "positions_from_the_learned_potential_A": [[-5.64, -3.26, 6.99], [-7.53, -2.17, 8.29], [-9.41, -1.09, 10.59], [-5.65, -3.26, 11.87], [-7.53, -2.17, 14.16], [-9.43, -1.08, 15.43], [-7.23, 4.84, 19.89], [-7.33, -2.21, 18.57], [-7.53, 0.0, 6.99], [-9.41, 1.09, 8.29], [-11.3, 2.17, 10.59], [-7.53, 0.0, 11.87], [-9.41, 1.09, 14.16], [-11.31, 2.17, 15.44], [-7.56, 0.0, 17.38], [-9.6, 0.54, 20.15], [-3.76, 6.52, 6.99], [-3.76, -2.17, 8.29], [-5.65, -1.09, 10.59], [-3.77, 6.52, 11.87], [-3.77, -2.17, 14.16], [-5.64, -1.09, 15.42], [-3.5, 6.56, 17.64], [-5.86, 6.84, 19.97], [-3.76, 0.0, 6.99], [-5.64, 1.09, 8.29], [-7.53, 2.17, 10.59], [-3.77, 0.0, 11.87], [-5.65, 1.09, 14.16], [-7.52, 2.18, 15.44], [-4.32, -0.77, 18.39], [-5.85, 1.05, 18.92], [-5.64, 3.26, 6.99], [-7.53, 4.35, 8.29], [-9.41, 5.44, 10.59], [-5.65, 3.26, 11.87], [-7.53, 4.35, 14.16], [-9.41, 5.43, 15.45], [-5.69, 3.25, 17.54], [-8.36, 2.68, 20.05], [-11.29, -6.52, 6.99], [-1.88, 1.09, 8.29], [-3.76, 2.17, 10.59], [-0.0, 0.0, 11.87], [-1.88, 1.09, 14.16], [-3.92, 2.24, 15.56], [-11.25, -6.36, 18.94], [-2.74, -0.42, 20.18], [-1.88, 3.26, 6.99], [-3.76, 4.35, 8.29], [-5.65, 5.44, 10.59], [-1.88, 3.26, 11.87], [-3.77, 4.35, 14.16], [-5.65, 5.41, 15.46], [-2.42, 2.52, 18.48], [-3.88, 4.41, 18.88], [-9.41, 3.26, 6.99], [-9.41, -5.43, 8.29], [-11.3, -4.35, 10.59], [-9.41, 3.26, 11.87], [-9.41, -5.43, 14.16], [-11.31, -4.35, 15.4], [-9.33, 1.6, 17.96], [-10.83, 4.6, 18.98], [-9.41, -3.26, 6.99], [-11.29, -2.17, 8.29], [-1.88, 5.44, 10.59], [-9.41, -3.26, 11.87], [-11.3, -2.17, 14.16], [-2.0, 5.5, 15.55], [-9.59, -2.98, 18.14], [-0.78, 2.76, 20.2], [-11.29, 0.0, 6.99], [-1.88, 7.61, 8.29], [-3.76, 8.7, 10.59], [-11.3, 0.0, 11.87], [-1.88, 7.61, 14.16], [-1.86, -1.05, 15.42], [-10.88, -1.53, 19.89], [-1.57, 7.55, 18.82], [-9.57, 0.65, 33.33], [-10.75, -1.39, 33.31], [-8.53, -1.46, 32.26], [-6.38, -2.96, 32.26], [-6.28, -0.17, 32.31], [-4.37, -1.46, 31.31], [-8.18, 1.12, 31.31], [-5.73, 0.86, 30.02], [-6.83, -1.2, 30.02], [-9.28, -1.03, 29.98], [-7.52, 6.4, 29.98], [-8.19, 1.12, 28.66], [-4.37, -1.46, 28.66], [-6.28, -0.17, 27.81], [-6.39, -2.97, 27.69], [-8.52, -1.45, 27.69], [-10.75, -1.39, 26.7], [-9.57, 0.65, 26.67], [-7.35, 0.58, 25.69], [-5.22, -0.93, 25.7], [-7.46, -2.21, 25.54], [-7.44, 6.31, 24.72], [-9.36, -0.95, 24.71], [-6.9, -1.19, 23.3], [-5.67, 0.85, 23.38], [-8.13, 0.97, 23.38], [-4.44, -1.31, 23.38], [-9.39, -1.04, 22.07], [-7.4, 6.34, 22.03], [-7.44, -2.19, 21.02], [-5.13, -0.86, 21.06], [-7.27, 0.63, 21.12], [-7.22, 4.72, 33.33], [-8.4, 2.68, 33.31], [-6.18, 2.62, 32.26], [-4.02, 1.12, 32.26], [-3.93, 3.91, 32.31], [-2.02, 2.62, 31.31], [-5.83, 5.2, 31.31], [-3.38, 4.94, 30.02], [-4.47, 2.88, 30.02], [-6.93, 3.05, 29.98], [-3.28, 0.69, 29.98], [-5.83, 5.19, 28.66], [-2.02, 2.62, 28.66], [-3.93, 3.91, 27.81], [-4.04, 1.11, 27.69], [-6.16, 2.63, 27.69], [-8.4, 2.69, 26.7], [-7.22, 4.72, 26.67], [-4.99, 4.68, 25.72], [-2.87, 3.15, 25.73], [-5.12, 1.85, 25.59], [-3.18, 0.6, 24.74], [-7.02, 3.16, 24.72], [-4.58, 2.94, 23.45], [-3.33, 4.94, 23.44], [-5.77, 5.12, 23.41], [-2.12, 2.8, 23.42], [-6.98, 3.21, 22.09], [-3.16, 0.72, 22.21], [-5.05, 1.95, 21.24], [-2.94, 3.25, 21.12], [-5.01, 4.67, 21.15], [-0.63, 3.09, 33.33], [-1.81, 1.05, 33.31], [-10.89, -5.54, 32.26], [-10.61, 2.75, 32.26], [-8.63, -4.24, 32.31], [-8.61, 4.25, 31.31], [-10.54, -2.95, 31.31], [-8.09, -3.21, 30.02], [-9.18, -5.28, 30.02], [-0.34, 1.42, 29.98], [-9.87, 2.32, 29.98], [-10.54, -2.96, 28.66], [-8.61, 4.25, 28.66], [-8.63, -4.25, 27.81], [-10.63, 2.74, 27.69], [-10.87, -5.52, 27.69], [-1.81, 1.05, 26.7], [-0.63, 3.09, 26.67], [-9.69, -3.49, 25.69], [-9.45, 4.79, 25.7], [-11.69, 3.51, 25.57], [-9.77, 2.21, 24.73], [-0.45, 1.5, 24.71], [-9.26, -5.27, 23.36], [-8.01, -3.23, 23.3], [-10.47, -3.12, 23.36], [-8.68, 4.39, 23.39], [-0.48, 1.41, 22.2], [-9.8, 2.2, 22.08], [-11.73, 3.44, 21.17], [-9.46, 4.73, 21.09], [-9.73, -3.58, 21.01], [-2.98, -0.99, 33.33], [-6.04, 6.76, 33.31], [-3.83, 6.69, 32.26], [-1.67, 5.19, 32.26], [-1.57, 7.98, 32.31], [-10.96, 0.17, 31.31], [-1.59, -0.51, 31.31], [-12.32, 2.49, 30.02], [-2.12, 6.95, 30.02], [-4.57, 7.12, 29.98], [-0.93, 4.77, 29.98], [-1.6, -0.51, 28.66], [-10.96, 0.18, 28.66], [-1.57, 7.98, 27.81], [-1.69, 5.19, 27.69], [-3.81, 6.71, 27.69], [-6.04, 6.76, 26.7], [-2.98, -0.98, 26.67], [-2.63, 8.74, 25.72], [-11.8, 0.7, 25.71], [-2.74, 5.95, 25.6], [-12.13, -1.87, 24.72], [-4.66, 7.24, 24.72], [-2.17, 6.96, 23.42], [-12.23, 2.44, 23.4], [-1.51, -0.68, 23.41], [-11.01, 0.27, 23.41], [-4.65, 7.28, 22.04], [-12.15, -1.88, 22.06], [-2.78, 5.93, 21.24], [-11.85, 0.6, 21.14], [-2.56, 8.58, 21.1]], "relaxed_positions_A": [[-5.64, -3.26, 6.99], [-7.53, -2.17, 8.29], [-9.41, -1.09, 10.59], [-5.65, -3.26, 11.87], [-7.53, -2.17, 14.16], [-9.42, -1.09, 15.42], [-7.19, 4.87, 19.94], [-7.35, -2.26, 18.54], [-7.53, 0.0, 6.99], [-9.41, 1.09, 8.29], [-11.3, 2.17, 10.59], [-7.53, 0.0, 11.87], [-9.41, 1.09, 14.16], [-11.31, 2.18, 15.44], [-7.58, -0.04, 17.42], [-9.59, 0.58, 20.17], [-3.76, 6.52, 6.99], [-3.76, -2.17, 8.29], [-5.65, -1.09, 10.59], [-3.77, 6.52, 11.87], [-3.77, -2.17, 14.16], [-5.65, -1.09, 15.43], [-3.51, 6.6, 17.7], [-5.82, 6.85, 19.96], [-3.76, 0.0, 6.99], [-5.64, 1.09, 8.29], [-7.53, 2.17, 10.59], [-3.77, 0.0, 11.87], [-5.65, 1.09, 14.16], [-7.51, 2.18, 15.43], [-4.36, -0.72, 18.38], [-5.88, 1.07, 18.93], [-5.64, 3.26, 6.99], [-7.53, 4.35, 8.29], [-9.41, 5.44, 10.59], [-5.65, 3.26, 11.87], [-7.53, 4.35, 14.16], [-9.41, 5.43, 15.46], [-5.8, 3.33, 17.58], [-8.33, 2.67, 20.04], [-11.29, -6.52, 6.99], [-1.88, 1.09, 8.29], [-3.76, 2.17, 10.59], [0.0, 0.0, 11.87], [-1.88, 1.09, 14.16], [-3.86, 2.21, 15.54], [-11.29, -6.41, 18.92], [-2.72, -0.44, 20.18], [-1.88, 3.26, 6.99], [-3.76, 4.35, 8.29], [-5.65, 5.44, 10.59], [-1.88, 3.26, 11.87], [-3.77, 4.35, 14.16], [-5.65, 5.41, 15.45], [-2.44, 2.52, 18.5], [-3.93, 4.39, 18.86], [-9.41, 3.26, 6.99], [-9.41, -5.43, 8.29], [-11.3, -4.35, 10.59], [-9.41, 3.26, 11.87], [-9.41, -5.43, 14.16], [-11.31, -4.35, 15.42], [-9.47, 1.41, 17.89], [-10.79, 4.53, 18.96], [-9.41, -3.26, 6.99], [-11.29, -2.17, 8.29], [-1.88, 5.44, 10.59], [-9.41, -3.26, 11.87], [-11.3, -2.17, 14.16], [-1.97, 5.48, 15.55], [-9.59, -3.06, 18.18], [-0.75, 2.76, 20.2], [-11.29, 0.0, 6.99], [-1.88, 7.61, 8.29], [-3.76, 8.7, 10.59], [-11.3, 0.0, 11.87], [-1.88, 7.61, 14.16], [-1.88, -1.07, 15.42], [-10.91, -1.51, 19.89], [-1.48, 7.51, 18.77], [-9.56, 0.66, 33.37], [-10.74, -1.38, 33.35], [-8.52, -1.45, 32.3], [-6.36, -2.95, 32.3], [-6.27, -0.16, 32.35], [-4.36, -1.45, 31.35], [-8.17, 1.13, 31.35], [-5.72, 0.87, 30.06], [-6.81, -1.19, 30.06], [-9.27, -1.02, 30.02], [-7.5, 6.41, 30.02], [-8.17, 1.13, 28.7], [-4.36, -1.45, 28.7], [-6.27, -0.16, 27.85], [-6.38, -2.96, 27.73], [-8.51, -1.44, 27.73], [-10.74, -1.38, 26.74], [-9.56, 0.66, 26.71], [-7.34, 0.58, 25.72], [-5.21, -0.92, 25.73], [-7.44, -2.2, 25.58], [-7.43, 6.32, 24.75], [-9.34, -0.94, 24.75], [-6.88, -1.18, 23.35], [-5.65, 0.86, 23.4], [-8.11, 1.0, 23.42], [-4.42, -1.3, 23.41], [-9.37, -1.02, 22.05], [-7.36, 6.36, 22.06], [-7.39, -2.16, 21.03], [-5.11, -0.86, 21.07], [-7.26, 0.64, 21.15], [-7.2, 4.73, 33.37], [-8.38, 2.69, 33.35], [-6.17, 2.63, 32.3], [-4.01, 1.13, 32.3], [-3.91, 3.92, 32.35], [-2.01, 2.63, 31.35], [-5.82, 5.21, 31.35], [-3.37, 4.95, 30.06], [-4.46, 2.89, 30.06], [-6.91, 3.06, 30.02], [-3.27, 0.7, 30.02], [-5.82, 5.2, 28.7], [-2.0, 2.63, 28.7], [-3.91, 3.92, 27.85], [-4.03, 1.12, 27.73], [-6.15, 2.64, 27.73], [-8.38, 2.7, 26.74], [-7.21, 4.73, 26.71], [-4.98, 4.68, 25.74], [-2.85, 3.17, 25.74], [-5.1, 1.85, 25.63], [-3.17, 0.6, 24.76], [-7.0, 3.16, 24.76], [-4.56, 2.95, 23.49], [-3.32, 4.95, 23.47], [-5.75, 5.14, 23.45], [-2.12, 2.8, 23.43], [-6.96, 3.23, 22.11], [-3.16, 0.72, 22.23], [-5.05, 1.97, 21.24], [-2.92, 3.23, 21.11], [-4.98, 4.67, 21.19], [-0.61, 3.1, 33.37], [-1.79, 1.06, 33.35], [-10.87, -5.53, 32.3], [-10.6, 2.76, 32.3], [-8.62, -4.23, 32.35], [-8.6, 4.26, 31.35], [-10.52, -2.94, 31.35], [-8.07, -3.2, 30.06], [-9.17, -5.27, 30.06], [-0.32, 1.43, 30.02], [-9.86, 2.33, 30.02], [-10.53, -2.95, 28.7], [-8.59, 4.26, 28.7], [-8.62, -4.24, 27.85], [-10.62, 2.75, 27.73], [-10.86, -5.51, 27.73], [-1.79, 1.06, 26.74], [-0.62, 3.1, 26.71], [-9.68, -3.47, 25.72], [-9.43, 4.81, 25.72], [-11.67, 3.54, 25.62], [-9.77, 2.23, 24.76], [-0.42, 1.53, 24.73], [-9.23, -5.25, 23.39], [-7.99, -3.21, 23.33], [-10.44, -3.08, 23.38], [-8.66, 4.4, 23.41], [-0.44, 1.46, 22.23], [-9.78, 2.23, 22.09], [-11.72, 3.45, 21.21], [-9.43, 4.71, 21.09], [-9.68, -3.55, 21.0], [-2.97, -0.98, 33.37], [-6.03, 6.77, 33.35], [-3.81, 6.7, 32.3], [-1.66, 5.2, 32.3], [-1.56, 7.99, 32.35], [-10.95, 0.18, 31.35], [-1.58, -0.5, 31.35], [-12.31, 2.5, 30.06], [-2.11, 6.96, 30.06], [-4.56, 7.13, 30.02], [-0.91, 4.78, 30.02], [-1.59, -0.5, 28.7], [-10.95, 0.19, 28.7], [-1.56, 7.99, 27.85], [-1.67, 5.2, 27.73], [-3.8, 6.72, 27.73], [-6.03, 6.77, 26.74], [-2.97, -0.97, 26.71], [-2.62, 8.74, 25.74], [-11.78, 0.72, 25.73], [-2.73, 5.96, 25.63], [-12.11, -1.86, 24.75], [-4.64, 7.24, 24.75], [-2.15, 6.97, 23.45], [-12.2, 2.46, 23.46], [-1.48, -0.66, 23.41], [-10.99, 0.27, 23.43], [-4.63, 7.28, 22.05], [-12.14, -1.89, 22.05], [-2.75, 5.94, 21.27], [-11.84, 0.66, 21.19], [-2.51, 8.61, 21.09]], "largest_force_eV_per_A": 0.036}, "notes_on_the_results": {"warnings": ["As has few states at its Fermi level, which its faces, strain or doping can therefore move, and it's calculated without spin–orbit coupling.", "The joined cell has rearranged, moving an atom of As in As by 2.8 Å, and another search could end elsewhere."]}, "run_times": ["structure search with the learned potential PET-MAD and D3 (208 atoms): 621 s on 16 vCPUs (AMD EPYC).", "r²SCAN+rVV10 relaxation of a slab in our DFT code, 3 runs (80 to 208 atoms): 75 to 1,230 s each on 16 vCPUs (Intel Xeon).", "r²SCAN+rVV10 single point of a slab in our DFT code, 2 runs (128 to 208 atoms): 262 to 561 s each on 60 vCPUs (Intel Xeon).", "r²SCAN+rVV10 single point of a slab in our DFT code (80 atoms): 141 s on 16 vCPUs (AMD EPYC)."]}